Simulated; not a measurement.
{"material": "amorphous SiO₂/largely crystalline HfO₂ with an oxide layer of 50% Ca and 50% Pb", "family": "dipole layers between amorphous silica and largely crystalline hafnia", "design": {"dopant": "Ca", "codopant": "Pb", "share": 50}, "added_cations_1e14_per_cm2": {"Ca": 3.63, "Pb": 3.63}, "method": "Learned potentials made this structure. NEP89 quenched the two films, and PET-MAD relaxed them, and then, with every mass set to 25 u, melted the middle of the stack at 5000 K, held it at 3200 K for 4.5 ps, cooled it to 1400 K in 9 ps and then to 100 K, and relaxed it. r²SCAN at 500 eV (PAW, Γ point, dipole correction) then relaxed it for up to 12 steps, towards 0.12 eV/Å. Atoms tagged 0 stayed where the potentials put them, and those tagged 2 moved as one body. The undoped stacks' and crystalline oxides' values were calculated beforehand in the DFT code, with the same PAW files. A threshold shift is the vacuum step of a blank, which is the same stack with a layer of HfO₂, less this stack's.", "check_against_measurements": "This method missed its check: for six elements, differences between mean shifts were 0.32 V off, where 0.25 was allowed and predicting no change gives 0.44. That supports a large change's direction, and not its size. The other quantities are unchecked. No measured shift was compared for Ca. No measured shift was compared for Pb.", "limits": "There is no silicon channel, gate metal or fixed charge, and the layer was put at the interface by hand. The potentials have no explicit long-range electrostatics. PET-MAD's energies favour large dipoles more than r²SCAN's do, so it probably exaggerates differences between layers. The slab's free faces can set its gap. The melt's height is fixed by an assumed volume for each oxide, which the added thickness mostly repeats.", "note": "This is one small glass. Its step scatters from glass to glass by 0.6 to 1.2 V, depending on the layer, so only the mean of many is a prediction. A state's shares are as the DFT code divides it among the atoms, and another division would give other shares.", "zero_of_the_shifts": "The blank only adds HfO₂ to HfO₂, which should shift nothing, yet its vacuum step lies 0.26 ± 0.05 V from that of the stack with no layer, for an unknown cause. So the zero of these shifts is unsure by about that much, and those from the blank were mostly more negative than the measured ones.", "threshold_shift_of_all_cells_V": {"mean": -0.841, "standard_error": 0.073, "cells": 128, "mean_from_the_stack_with_no_layer": -0.576}, "r2SCAN": {"vacuum_step_hafnia_less_silica_eV": -1.636, "slab_gap_eV": 3.033, "highest_filled_state_shares": {"O": 0.74, "Si": 0.02, "Hf": 0.03, "Ca": 0.01, "Pb": 0.21}, "lowest_empty_state_shares": {"O": 0.41, "Si": 0.0, "Hf": 0.59, "Ca": 0.0, "Pb": 0.0}, "threshold_shift_V": 0.143, "largest_force_left_eV_per_angstrom": 0.095, "dopants": {"Ca": {"effective_coordination_number": 5.07, "oxygen_bond_angstrom": 2.375, "share_of_its_oxygens_on_Si": 0.38, "share_of_its_oxygens_on_Hf": 0.62}, "Pb": {"effective_coordination_number": 3.23, "oxygen_bond_angstrom": 2.299, "share_of_its_oxygens_on_Si": 0.33, "share_of_its_oxygens_on_Hf": 0.67}}, "Si_O_Si_bridges": 45, "oxygens_on_one_Si": 6, "O_O_bonds": 0}, "HSE06_on_that_structure": {"vacuum_step_hafnia_less_silica_eV": -1.804, "slab_gap_eV": 3.808}, "structure_from_the_learned_potentials": {"cell_angstrom": [10.5, 10.5, 29.0], "elements": "O Si Si O O Si Si O O Si O O Si O O O O O Si O O O O O O O O O Si O O Si O O O Si Si O O O Si O O O Si O O Si O O Si Si Si O Si O O O O Si O O Si Si Si O Si Si O O O O Hf Hf O Hf Hf O O O Hf Hf O O O O O O O O O O Hf O O O Hf Hf Hf O O O O O O Hf O Hf O O O O O O O O O Hf Hf Hf O O O Hf O O O Hf O O Hf Hf Hf O O Hf O O Hf O O Hf O Hf O Ca O Ca Pb O O Pb O Pb Ca O O O Pb Ca", "tags": "1000101111101001001100001010101011101111000010000101110001101010001001101211121122121222121222211212211122211212112222212111111212112122221111221111111111111111", "positions_angstrom": [[10.166, 0.117, 9.818], [2.773, 7.508, 6.083], [5.548, 6.995, 6.887], [3.584, 1.217, 7.828], [2.435, 1.845, 10.244], [3.217, 6.475, 8.593], [0.015, 4.955, 10.545], [6.38, 5.332, 12.568], [4.125, 10.415, 10.309], [4.565, 10.038, 11.846], [8.469, 2.44, 9.237], [2.497, 7.604, 7.682], [1.555, 2.551, 11.432], [8.548, 8.969, 5.925], [0.393, 4.509, 6.661], [0.892, 10.073, 12.15], [6.854, 7.806, 7.399], [10.115, 5.268, 9.024], [3.755, 1.291, 9.484], [6.128, 10.496, 12.148], [9.142, 8.653, 8.495], [6.147, 5.694, 6.125], [2.276, 0.732, 5.695], [8.913, 0.657, 7.462], [4.801, 3.476, 13.165], [10.33, 0.14, 5.317], [0.019, 1.96, 11.496], [8.212, 4.478, 7.368], [10.259, 0.351, 11.426], [4.796, 1.503, 5.545], [0.308, 6.366, 11.277], [2.027, 4.667, 6.615], [2.796, 6.711, 10.123], [8.762, 10.474, 12.015], [5.03, 2.254, 9.791], [0.05, 9.358, 8.915], [5.444, 3.804, 9.593], [4.648, 8.403, 12.005], [3.79, 0.135, 13.132], [2.117, 7.822, 12.346], [6.69, 4.342, 6.826], [7.545, 0.778, 5.201], [4.416, 7.71, 5.93], [2.776, 3.269, 6.205], [7.407, 0.588, 11.396], [5.593, 3.934, 7.968], [2.401, 5.958, 5.647], [9.656, 5.201, 7.477], [9.346, 6.672, 6.866], [7.535, 2.218, 11.699], [8.824, 0.057, 5.93], [4.875, 4.805, 12.274], [1.541, 7.387, 10.907], [0.931, 8.413, 9.853], [1.202, 10.078, 6.023], [2.55, 5.073, 8.103], [4.798, 6.534, 8.247], [1.29, 4.045, 10.81], [4.524, 4.625, 10.643], [6.364, 1.635, 5.958], [6.914, 4.233, 10.104], [6.475, 1.238, 7.541], [8.094, 3.273, 10.58], [3.366, 1.736, 6.312], [7.773, 1.135, 8.524], [0.888, 9.844, 7.613], [3.623, 7.512, 12.945], [8.456, 7.984, 7.191], [6.737, 3.186, 5.713], [3.823, 5.928, 12.784], [7.288, 0.261, 9.803], [1.851, 8.677, 5.429], [4.781, 1.591, 19.78], [4.614, 2.229, 23.373], [1.214, 8.895, 17.045], [8.239, 1.537, 19.89], [0.798, 6.68, 19.779], [2.863, 1.081, 23.797], [3.275, 8.48, 18.986], [9.864, 5.45, 20.242], [2.861, 10.147, 22.27], [6.366, 10.145, 22.268], [6.935, 9.668, 16.549], [4.614, 3.482, 21.791], [9.903, 4.134, 16.772], [6.366, 8.772, 23.738], [9.864, 8.772, 23.749], [8.125, 8.734, 21.786], [6.307, 7.779, 19.757], [2.862, 6.334, 23.798], [6.471, 5.14, 20.224], [4.614, 0.758, 21.982], [9.861, 4.892, 22.274], [8.113, 6.01, 21.978], [6.365, 1.08, 23.796], [1.355, 6.016, 18.011], [7.995, 6.783, 19.895], [4.613, 7.48, 23.37], [2.798, 4.489, 17.975], [1.106, 8.734, 21.786], [8.116, 3.484, 21.789], [9.672, 7.845, 19.317], [8.471, 5.065, 14.354], [9.858, 0.28, 20.27], [1.113, 0.761, 21.981], [2.86, 4.893, 22.276], [4.612, 6.007, 21.983], [0.976, 1.664, 20.005], [6.684, 2.516, 18.871], [6.365, 3.522, 23.744], [4.32, 3.352, 18.809], [8.116, 0.761, 21.978], [6.428, 0.433, 20.255], [2.732, 3.961, 16.095], [1.112, 3.483, 21.794], [2.859, 8.773, 23.738], [6.363, 6.332, 23.797], [8.116, 2.228, 23.371], [6.363, 4.894, 22.273], [6.1, 4.468, 18.33], [4.615, 8.732, 21.786], [1.532, 3.089, 18.599], [4.556, 5.848, 18.137], [6.542, 0.935, 17.11], [4.748, 0.586, 18.104], [3.303, 0.07, 16.009], [9.765, 2.717, 19.504], [8.115, 7.48, 23.369], [8.602, 1.089, 17.773], [9.859, 3.52, 23.748], [8.54, 5.436, 16.33], [2.651, 10.072, 17.809], [1.11, 7.481, 23.37], [2.782, 5.758, 20.196], [9.86, 6.328, 23.798], [9.864, 10.142, 22.271], [9.863, 1.077, 23.799], [1.111, 6.008, 21.982], [4.43, 7.106, 19.733], [0.505, 1.855, 15.578], [5.926, 1.565, 15.376], [10.349, 2.296, 17.362], [2.863, 3.523, 23.749], [1.113, 2.227, 23.376], [6.789, 4.237, 16.446], [5.146, 9.664, 14.974], [2.888, 0.763, 20.098], [6.786, 3.451, 14.222], [0.909, 3.793, 14.553], [9.17, 4.317, 11.234], [2.118, 2.569, 12.931], [8.158, 6.487, 12.775], [9.427, 7.22, 16.17], [1.732, 9.894, 14.22], [9.328, 9.153, 17.429], [3.658, 8.039, 14.446], [7.701, 5.914, 18.149], [0.964, 0.686, 18.228], [1.192, 7.015, 15.968], [3.728, 2.147, 14.607]]}, "structure_after_r2SCAN": {"cell_angstrom": [10.5, 10.5, 29.0], "elements": "O Si Si O O Si Si O O Si O O Si O O O O O Si O O O O O O O O O Si O O Si O O O Si Si O O O Si O O O Si O O Si O O Si Si Si O Si O O O O Si O O Si Si Si O Si Si O O O O Hf Hf O Hf Hf O O O Hf Hf O O O O O O O O O O Hf O O O Hf Hf Hf O O O O O O Hf O Hf O O O O O O O O O Hf Hf Hf O O O Hf O O O Hf O O Hf Hf Hf O O Hf O O Hf O O Hf O Hf O Ca O Ca Pb O O Pb O Pb Ca O O O Pb Ca", "tags": "1000101111101001001100001010101011101111000010000101110001101010001001101211121122121222121222211212211122211212112222212111111212112122221111221111111111111111", "positions_angstrom": [[10.164, 0.141, 9.788], [2.773, 7.508, 6.083], [5.548, 6.995, 6.887], [3.584, 1.217, 7.828], [2.393, 1.776, 10.139], [3.217, 6.475, 8.593], [0.029, 4.936, 10.53], [6.332, 5.654, 12.434], [4.19, 10.407, 10.219], [4.59, 10.026, 11.756], [8.469, 2.446, 9.206], [2.497, 7.604, 7.682], [1.593, 2.536, 11.326], [8.548, 8.969, 5.925], [0.393, 4.509, 6.661], [0.947, 10.081, 12.073], [6.854, 7.806, 7.399], [10.115, 5.268, 9.024], [3.769, 1.289, 9.454], [6.176, 10.405, 12.11], [9.142, 8.653, 8.495], [6.147, 5.694, 6.125], [2.276, 0.732, 5.695], [8.913, 0.657, 7.462], [4.978, 3.576, 12.938], [10.33, 0.14, 5.317], [0.058, 1.968, 11.496], [8.212, 4.478, 7.368], [10.293, 0.363, 11.39], [4.796, 1.503, 5.545], [0.326, 6.33, 11.291], [2.027, 4.667, 6.615], [2.778, 6.733, 10.114], [8.809, 10.479, 12.006], [4.982, 2.303, 9.822], [0.05, 9.358, 8.915], [5.431, 3.834, 9.583], [4.607, 8.395, 11.901], [3.837, 0.198, 13.001], [2.098, 7.831, 12.366], [6.69, 4.342, 6.826], [7.545, 0.778, 5.201], [4.416, 7.71, 5.93], [2.776, 3.269, 6.205], [7.441, 0.565, 11.392], [5.593, 3.934, 7.968], [2.401, 5.958, 5.647], [9.656, 5.201, 7.477], [9.346, 6.672, 6.866], [7.56, 2.198, 11.676], [8.824, 0.057, 5.93], [4.898, 4.962, 12.152], [1.536, 7.39, 10.924], [0.886, 8.396, 9.872], [1.202, 10.078, 6.023], [2.55, 5.073, 8.103], [4.798, 6.534, 8.247], [1.318, 4.028, 10.718], [4.518, 4.762, 10.532], [6.364, 1.635, 5.958], [6.899, 4.214, 10.139], [6.475, 1.238, 7.541], [8.102, 3.26, 10.551], [3.366, 1.736, 6.312], [7.773, 1.135, 8.524], [0.888, 9.844, 7.613], [3.624, 7.546, 12.918], [8.456, 7.984, 7.191], [6.737, 3.186, 5.713], [3.748, 5.94, 12.745], [7.309, 0.256, 9.798], [1.851, 8.677, 5.429], [5.068, 1.776, 19.364], [4.889, 2.443, 22.946], [1.45, 9.037, 16.818], [8.513, 1.74, 19.472], [1.095, 6.905, 19.353], [3.138, 1.294, 23.37], [3.493, 8.596, 18.716], [10.151, 5.668, 19.823], [3.135, 10.36, 21.843], [6.641, 10.359, 21.841], [7.178, 9.807, 16.216], [4.888, 3.696, 21.364], [10.174, 4.358, 16.322], [6.64, 8.986, 23.311], [10.138, 8.985, 23.322], [8.399, 8.948, 21.36], [6.583, 7.942, 19.389], [3.136, 6.547, 23.371], [6.73, 5.318, 19.81], [4.888, 0.971, 21.555], [10.136, 5.105, 21.847], [8.388, 6.224, 21.551], [6.639, 1.294, 23.369], [1.64, 6.209, 17.609], [8.285, 6.959, 19.472], [4.888, 7.693, 22.943], [3.074, 4.695, 17.583], [1.38, 8.947, 21.36], [8.39, 3.698, 21.362], [9.94, 8.039, 18.916], [8.621, 5.334, 13.949], [10.134, 0.497, 19.848], [1.387, 0.975, 21.554], [3.135, 5.107, 21.849], [4.887, 6.221, 21.556], [1.24, 1.888, 19.588], [6.933, 2.69, 18.469], [6.64, 3.735, 23.317], [4.583, 3.518, 18.372], [8.39, 0.974, 21.551], [6.715, 0.62, 19.841], [2.968, 4.131, 15.714], [1.387, 3.696, 21.367], [3.134, 8.987, 23.311], [6.638, 6.546, 23.37], [8.39, 2.441, 22.945], [6.638, 5.108, 21.846], [6.365, 4.649, 17.913], [4.889, 8.946, 21.36], [1.785, 3.309, 18.193], [4.834, 6.036, 17.729], [6.821, 1.086, 16.736], [5.029, 0.719, 17.741], [3.476, 0.258, 15.766], [10.024, 2.932, 19.1], [8.39, 7.693, 22.942], [8.881, 1.313, 17.351], [10.134, 3.733, 23.321], [8.787, 5.658, 15.911], [2.883, 10.232, 17.558], [1.385, 7.694, 22.944], [3.062, 5.864, 19.782], [10.135, 6.542, 23.372], [10.138, 10.355, 21.845], [10.138, 1.29, 23.372], [1.386, 6.222, 21.556], [4.725, 7.238, 19.372], [0.741, 2.043, 15.165], [6.151, 1.692, 15.035], [10.616, 2.53, 16.955], [3.138, 3.736, 23.322], [1.387, 2.44, 22.949], [7.064, 4.393, 16.058], [5.277, 9.747, 14.752], [3.145, 0.926, 19.662], [6.985, 3.626, 13.895], [1.203, 4.08, 14.189], [9.19, 4.279, 11.195], [2.277, 2.585, 12.767], [8.155, 6.763, 12.424], [9.645, 7.444, 15.792], [1.678, 10.359, 14.175], [9.596, 9.347, 17.052], [3.816, 8.06, 14.408], [7.952, 6.094, 17.735], [1.211, 0.914, 17.812], [1.441, 7.244, 15.564], [3.948, 2.26, 14.396]]}, "run_times": ["melt and quench of 2 cells with the learned potential PET-MAD, 64 runs (160 atoms): 2,418 to 5,605 s each on 4 vCPUs (AMD EPYC, Intel Xeon).", "r²SCAN relaxation, 128 runs (160 atoms): 101 to 1,026 s each on 16 vCPUs (AMD EPYC, Intel Xeon).", "HSE06 single point, 4 runs (160 atoms): 413 to 654 s each on 16 vCPUs (AMD EPYC)."]}